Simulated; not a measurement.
{"formula": "Y6BiS4", "space_group": "Cmcm", "property": "Bader charges", "method": {"name": "r²SCAN, with Bader's analysis of an all-electron density by linearised augmented plane waves (LAPW), on the structure that was relaxed by PAW", "program": "The DFT code, after a first analysis in the DFT code", "known_error": "LAPW is used since a first analysis by PAW showed a very flat density between the atoms. There a small change of the density can create, remove or multiply the electrons outside the atoms, and the DFT code warns that even a small error or strain can change an atom's charge by over 1 e. We give no figure for LAPW's own error, and these values are for one functional, one volume and one k-mesh, and for its default basis. A larger basis can still change or remove a faint maximum."}, "notes": ["Sites are numbered by element in the order of the structure's list, and are given only where an element's atoms differ by 0.05 e or more.", "A Bader charge is not an oxidation state: in a salt it's usually smaller, and in an alloy it also counts how the atoms share the space.", "Our own script averages the atoms' charges, and gives any maximum of the density on a bond between two like atoms of a non-metal or metalloid to those atoms.", "Electrons between the atoms, as in an electride, count as an atom's unless the density has a maximum there.", "The values leave out spin–orbit coupling."], "values": {"mean_charges_e": {"Y": 1.54, "Bi": -2.05, "S": -1.75}, "charges_of_unlike_sites_e": {"Y1": 1.74, "Y2": 1.35, "Y3": 1.67, "Y4": 1.42, "S1": -1.79, "S2": -1.72}, "mean_basin_volumes_Å3": {"Y": 17.5, "Bi": 44.3, "S": 27.3}, "electrons_outside_the_atoms_per_formula_unit": 0.2}, "structure": {"cell": {"a": 4.015, "b": 12.906, "c": 20.088}, "sites": [["Y", "4a", 0, 0, 0], ["Y", "4c", 0, 0.152, 0.25], ["Y", "8f", 0, 0.2715, 0.587], ["Y", "8f", 0, 0.459, 0.1577], ["Bi", "4c", 0, 0.835, 0.25], ["S", "8f", 0, 0.0925, 0.1214], ["S", "8f", 0, 0.3609, 0.038]], "relaxed_in": "r²SCAN", "starting_structure": "a calculated one from the Alexandria database"}, "ground_state": {"method": "r²SCAN", "program": "dft", "energy_above_hull_meV_per_atom": 11, "magnetic_order": "none"}, "notes_on_the_results": {"notes": ["The density has maxima away from the nuclei, whose 0.20 electrons per formula unit belong to no atom.", "Those maxima are faint: on the way to a nearby nucleus the density falls by at most 0.23%. The charges of a formula unit's atoms add up to the electrons outside the atoms, and so depend on them too.", "No other run in this record confirms LAPW's figures."]}, "run_times": {"this_property": ["r²SCAN single point with Bader charges (22 atoms, 192 k-points): 26 s on 16 vCPUs (AMD EPYC).", "r²SCAN all-electron LAPW single point with Bader charges (22 atoms, 192 k-points): 14 min on 4 vCPUs (Intel Xeon).", "Together these used 63 vCPU-minutes."]}}